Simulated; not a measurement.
{"formula": "Mn3Pd4Zn", "space_group": "I4/mmm", "property": "magnetocrystalline anisotropy and orbital moments", "method": {"name": "r²SCAN with spin–orbit coupling, in the projected form, by second variation, summed by tetrahedra", "program": "dft", "known_error": "On 20 ferromagnetic metals in our tests, given their measured structures and orders, it had the measured easy direction for 16 and the anisotropy constant within a factor of two for 10, but another order can reverse its sign. r²SCAN has no unique form for spins that can tilt. On 60 random magnets with small cells, in the DFT code but with smearing, older PAW data and coarser k-meshes, the spin–orbit part in its multicollinear form, which we trust less, differed from the projected form's by a median of 21%, and had the other sign for 6. In the projected form, second variation came within 10% of self-consistent runs for 56 of the 58 of those that had both."}, "notes": ["The anisotropy is for 0 K, and includes the dipolar energy. We haven't tested the orbital moments against measurements.", "The remaining notes are on the crystal's structure and ground state.", "r²SCAN can give a metal moments that are too large, or that the real one lacks, and can choose the wrong order.", "r²SCAN's large moments on Mn made several metals' volumes over 5% too large in our tests."], "structure": {"cell": {"a": 4.056, "c": 14.152}, "sites": [["Mn", "2a", 0, 0, 0], ["Mn", "4e", 0, 0, 0.2507], ["Pd", "8g", 0, 0.5, 0.123], ["Zn", "2b", 0, 0, 0.5]], "relaxed_in": "r²SCAN", "starting_structure": "a calculated one from the Alexandria database"}, "values": {"anisotropy_constant_MJ_per_m3": -0.38, "anisotropy_energy_meV_per_magnetic_atom": -0.092, "easy_plane_at_right_angles_to": "c", "direction_is_clear_of_the_k_point_error": true, "orbital_moments_μB": {"spins along c": {"Mn1": 0.012, "Mn2": 0.011, "Pd": 0.008}, "spins along a": {"Mn1": 0.01, "Mn2": 0.011, "Pd": 0.009}}}, "ground_state": {"method": "r²SCAN", "program": "dft", "energy_above_hull_meV_per_atom": 5, "magnetic_order": "antiferromagnetic"}, "notes_on_the_results": {"notes": ["In the calculated order, spins are opposed in all of the Mn2–Mn2 pairs at 2.87 Å and in none of the Mn1–Mn2 pairs at 3.55 Å. An element's sites are numbered as they come in the structure. The real crystal's pattern can be another.", "Spin–orbit coupling is added to the collinear state by second variation. In r²SCAN the spin moments within atomic spheres are Mn1 ±4.14, Mn2 ±4.13, Pd ±0.11 μB.", "The spins lie in the plane at right angles to c. Along c they cost 0.092 meV per magnetic atom more, so K = −0.381 MJ/m³, to within about 0.013 from the k-points and how they are summed.", "In meV per magnetic atom, the energy along a less that along c is made of −0.134 from spin–orbit coupling in second variation with smearing, +0.000 from removing the smearing and +0.042 from the dipolar fields between the atoms (without a sample's shape). Half the change in each element's spin–orbit energy is Mn −0.098, Pd −0.028, Zn −0.005. That splits what two elements cause together equally between them, and would add up to the first part if second order were exact.", "Orbital moments are means over a site's atoms, projected on orthogonalised (Löwdin) atomic orbitals, in second variation, and positive where parallel to the atom's spin.", "The dipolar part is summed over the spin density of the run without spin–orbit coupling. It leaves out each atom's field on itself, taking an atom to be all the points that lie nearest to it.", "In its projected form, r²SCAN sees the spin density only along the direction that is being tested, so a tilt of the spins away from that direction has no exchange field.", "The finest k-mesh has 1,944 points. The directions' energies are summed on it by tetrahedra, which have no smearing but converge more slowly with the k-mesh. The density, the spin and orbital moments and the elements' shares have a Gaussian smearing of 0.1 eV. The PAW data and the cutoff, of 528 eV, are the defaults of the DFT code."]}, "run_times": {"this_property": ["r²SCAN single point (16 atoms, 243 k-points, spin-polarised): 19 s on 8 vCPUs (Intel Xeon).", "NumPy and SciPy, dipolar sum over the spin density: 6 s on 8 vCPUs (Intel Xeon).", "r²SCAN single point with force-theorem magnetic anisotropy, continued from the converged state (16 atoms, 243 k-points, 1,944-point k-mesh for the non-self-consistent bands, spin-polarised): 4.6 min on 8 vCPUs (Intel Xeon).", "Together these used 40 vCPU-minutes."]}}